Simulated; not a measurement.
{"formula": "Ba7SnBi2O2", "space_group": "I4/mmm", "property": "Bader charges", "method": {"name": "r²SCAN+rVV10, with Bader's analysis of the density", "program": "our DFT code", "known_error": "In our tests on over 100 crystals, our DFT code's and VASP's mean charges of an element differed by 0.01 e in the median, and by about 0.3 e at most, in perchlorates, where our DFT code's match a calculation with all the electrons."}, "notes": ["Sites are numbered by element in the order of the structure's list, and are given only where an element's atoms differ by 0.05 e or more.", "A Bader charge is not an oxidation state: in a salt it's usually smaller, and in an alloy it also counts how the atoms share the space.", "Our own script averages the atoms' charges, and gives any maximum of the density on a bond between two like atoms of a non-metal or metalloid to those atoms.", "The values leave out spin–orbit coupling.", "The remaining notes are on the crystal's structure and ground state.", "Without spin–orbit coupling, the gap in r²SCAN+rVV10 of a compound of Pb, Bi or Po can be far wider than the real one, as it is in PbTe and Bi₂Te₃."], "structure": {"cell": {"a": 5.357, "c": 29.175}, "sites": [["Ba", "2a", 0, 0, 0], ["Ba", "4e", 0, 0, 0.1987], ["Ba", "8g", 0, 0.5, 0.0937], ["Sn", "2b", 0, 0, 0.5], ["Bi", "4e", 0, 0, 0.3204], ["O", "4e", 0, 0, 0.0955]], "relaxed_in": "r²SCAN+rVV10", "starting_structure": "a calculated one from the Alexandria database"}, "values": {"mean_charges_e": {"Ba": 1.27, "Sn": -2.16, "Bi": -1.86, "O": -1.49}, "charges_of_unlike_sites_e": {"Ba1": 1.21, "Ba2": 1.33, "Ba3": 1.25}, "mean_basin_volumes_Å3": {"Ba": 29.3, "Sn": 56.0, "Bi": 62.0, "O": 16.7}}, "ground_state": {"method": "r²SCAN+rVV10", "program": "our DFT code", "energy_above_hull_meV_per_atom": 6, "magnetic_order": "none"}, "run_times": {"this_property": ["Our DFT code, r²SCAN+rVV10 single point with Bader charges (12 atoms, 243 k-points): 11 s on 16 vCPUs (AMD EPYC)."]}}